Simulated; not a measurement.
{"material": "amorphous SiO₂/largely crystalline HfO₂ with an oxide layer of 50% Ce and 50% Dy", "family": "dipole layers between amorphous silica and largely crystalline hafnia", "design": {"dopant": "Ce", "codopant": "Dy", "share": 50}, "added_cations_1e14_per_cm2": {"Ce": 3.63, "Dy": 3.63}, "method": "Learned potentials made this structure. NEP89 quenched the two films, and PET-MAD relaxed them, and then, with every mass set to 25 u, melted the middle of the stack at 5000 K, held it at 3200 K for 4.5 ps, cooled it to 1400 K in 9 ps and then to 100 K, and relaxed it. r²SCAN in our DFT code at 500 eV (PAW, Γ point, dipole correction) then relaxed it for up to 12 steps, towards 0.12 eV/Å. Atoms tagged 0 stayed where the potentials put them, and those tagged 2 moved as one body. The undoped stacks' and crystalline oxides' values were calculated beforehand in our DFT code, with the same PAW files. A threshold shift is the vacuum step of a blank, which is the same stack with a layer of HfO₂, less this stack's. The learned potential is poor for open 4f shells, so it melted Y in place of Dy, and only the DFT relaxation tells the two apart. There Dy is trivalent, with its 4f electrons held in the core, so their levels are left out of the gap.", "check_against_measurements": "This method missed its check: for six elements, differences between mean shifts were 0.32 V off, where 0.25 was allowed and predicting no change gives 0.44. That supports a large change's direction, and not its size. The other quantities are unchecked. No measured shift was compared for Ce. Measured with Dy alone, in other stacks: about −0.25 V from a 1 nm cap, of which an unknown share reached the interface (Van Elshocht et al., Journal of Vacuum Science and Technology B 27, 209, 2009).", "limits": "There is no silicon channel, gate metal or fixed charge, and the layer was put at the interface by hand. The potentials have no explicit long-range electrostatics. PET-MAD's energies favour large dipoles more than r²SCAN's do, so it probably exaggerates differences between layers. The slab's free faces can set its gap. The melt's height is fixed by an assumed volume for each oxide, which the added thickness mostly repeats.", "note": "This is one small glass. Its step scatters from glass to glass by 0.6 to 1.2 V, depending on the layer, so only the mean of many is a prediction. A state's shares are as our DFT code divides it among the atoms, and another division would give other shares.", "caution": "Some of these results are doubtful; see the notes after them.", "zero_of_the_shifts": "The blank only adds HfO₂ to HfO₂, which should shift nothing, yet its vacuum step lies 0.26 ± 0.05 V from that of the stack with no layer, for an unknown cause. So the zero of these shifts is unsure by about that much, and those from the blank were mostly more negative than the measured ones.", "threshold_shift_of_all_cells_V": {"mean": -0.493, "standard_error": 0.064, "cells": 121, "mean_from_the_stack_with_no_layer": -0.224}, "left_out_of_the_mean_because": "the gap was under 0.2 eV", "r2SCAN": {"vacuum_step_hafnia_less_silica_eV": -2.305, "slab_gap_eV": 0.047, "highest_filled_state_shares": {"Si": 0.06, "O": 0.93, "Hf": 0.0, "Ce": 0.0, "Dy": 0.0}, "lowest_empty_state_shares": {"Si": 0.0, "O": 0.03, "Hf": 0.0, "Ce": 0.97, "Dy": 0.0}, "threshold_shift_V": 0.223, "largest_force_left_eV_per_angstrom": 0.102, "dopants": {"Ce": {"effective_coordination_number": 3.86, "oxygen_bond_angstrom": 2.11, "share_of_its_oxygens_on_Si": 0.39, "share_of_its_oxygens_on_Hf": 0.56}, "Dy": {"effective_coordination_number": 5.18, "oxygen_bond_angstrom": 2.29, "share_of_its_oxygens_on_Si": 0.59, "share_of_its_oxygens_on_Hf": 0.41}}, "Si_O_Si_bridges": 39, "oxygens_on_one_Si": 18, "O_O_bonds": 0}, "structure_from_the_learned_potentials": {"cell_angstrom": [10.5, 10.5, 30.0], "elements": "Si Si Si O O Si O Si O O O O O Si O Si O Si O O O Si O O Si O O O O O Si Si Si O Si Si O Si O O O O Si O Si O O O O O Si Si O O O Si Si O O O Si O O Si O O O O O O O O Hf O O O Hf O O O O O O O O O O O Hf Hf O O O O Hf O Hf Hf Hf Hf Hf O O O O Hf O Hf O Hf Hf O O O O Hf O O Hf O Hf Hf Hf O O Hf Hf O Hf Hf O O O O Hf O O O O O O O O O Ce O O O Dy Ce O Dy Dy O Ce O O O O O O Dy O Ce O O", "tags": "1000001001111010101000100000111111001100000110100011111111101111011010001222122122122221111112211121212112121222112111222112211122122121112212211111111111111111111111", "positions_angstrom": [[5.87, 9.278, 12.18], [4.351, 6.326, 9.053], [2.448, 8.462, 8.205], [2.838, 4.144, 6.364], [7.627, 9.33, 5.507], [5.653, 1.527, 7.954], [5.161, 0.766, 9.252], [7.677, 0.293, 6.201], [6.146, 0.677, 6.635], [8.56, 6.438, 14.614], [5.523, 7.444, 15.076], [3.787, 6.353, 10.565], [4.659, 8.576, 13.09], [7.079, 5.138, 6.307], [10.023, 8.157, 16.716], [1.261, 4.443, 6.614], [3.004, 2.707, 9.407], [0.442, 7.311, 6.555], [5.327, 9.156, 10.637], [1.574, 8.473, 6.821], [0.241, 3.421, 5.813], [9.214, 2.897, 6.13], [10.403, 2.616, 13.138], [8.537, 1.519, 5.47], [8.112, 7.9, 6.137], [5.745, 7.101, 8.895], [7.882, 7.853, 7.758], [10.353, 6.924, 8.006], [0.572, 3.162, 10.567], [9.902, 9.235, 9.554], [0.07, 7.758, 9.48], [10.397, 0.257, 9.952], [4.872, 6.987, 13.631], [0.842, 1.161, 8.915], [7.291, 6.694, 8.747], [4.309, 4.074, 7.043], [5.76, 2.195, 14.575], [8.502, 5.14, 15.603], [3.362, 9.729, 8.552], [4.557, 2.524, 7.355], [8.149, 4.062, 5.745], [8.451, 0.153, 7.619], [8.473, 1.536, 8.487], [10.476, 6.662, 10.659], [4.249, 10.148, 9.884], [7.405, 5.312, 7.899], [1.625, 8.219, 9.581], [3.285, 7.091, 8.119], [7.002, 2.208, 8.557], [9.685, 7.836, 5.702], [6.636, 1.033, 13.822], [8.871, 3.128, 13.337], [8.017, 6.542, 10.135], [5.846, 0.366, 12.565], [7.973, 1.764, 13.262], [1.176, 9.26, 14.1], [2.103, 0.607, 12.028], [9.015, 1.097, 9.943], [2.302, 2.191, 12.25], [4.376, 4.826, 8.478], [1.061, 3.21, 12.184], [7.269, 8.579, 12.619], [8.696, 4.395, 12.364], [1.496, 2.676, 9.247], [0.984, 4.418, 8.234], [3.235, 0.029, 11.064], [2.137, 10.464, 13.504], [9.368, 2.627, 7.727], [5.879, 6.086, 12.807], [7.318, 6.586, 5.572], [1.026, 5.926, 5.977], [5.529, 4.662, 6.117], [1.013, 9.794, 20.277], [3.769, 6.406, 22.707], [6.256, 1.16, 24.466], [3.769, 9.906, 22.709], [6.51, 2.776, 20.453], [6.298, 6.407, 22.509], [1.051, 6.402, 22.53], [5.459, 4.65, 20.719], [6.255, 4.658, 24.464], [3.456, 1.152, 24.527], [5.081, 1.23, 20.851], [8.696, 8.154, 24.53], [1.01, 4.653, 24.487], [6.256, 8.163, 24.459], [9.025, 2.899, 22.715], [7.53, 8.412, 20.175], [6.267, 9.932, 20.466], [3.78, 8.167, 19.219], [5.125, 8.143, 20.924], [0.1, 2.878, 18.738], [9.52, 5.097, 16.86], [6.298, 9.913, 22.505], [2.307, 6.403, 24.11], [2.444, 8.148, 20.766], [1.381, 6.387, 20.466], [9.562, 4.696, 18.842], [10.143, 1.151, 23.01], [9.119, 1.459, 18.98], [7.548, 9.904, 24.094], [7.843, 1.787, 17.428], [1.052, 9.904, 22.529], [8.071, 5.972, 19.355], [5.369, 2.801, 18.795], [2.307, 2.902, 24.11], [10.473, 4.662, 20.783], [10.14, 4.651, 23.012], [2.764, 6.351, 18.802], [7.548, 6.404, 24.097], [2.307, 9.904, 24.11], [9.025, 9.902, 22.713], [5.306, 6.598, 18.944], [10.404, 1.244, 20.856], [6.3, 2.902, 22.507], [1.385, 2.842, 20.351], [2.342, 0.928, 20.099], [4.596, 4.821, 17.15], [7.548, 2.9, 24.096], [3.456, 8.153, 24.526], [4.887, 4.656, 22.991], [3.98, 4.669, 19.066], [6.577, 6.6, 20.462], [1.053, 2.898, 22.528], [3.771, 2.905, 22.711], [5.71, 6.566, 16.866], [3.938, 1.271, 18.814], [2.53, 4.63, 20.665], [4.886, 8.157, 22.988], [4.888, 1.156, 22.99], [10.152, 9.592, 14.431], [1.012, 8.155, 24.487], [8.694, 4.65, 24.528], [10.383, 8.109, 20.83], [10.141, 8.154, 23.012], [4.072, 8.005, 17.114], [7.564, 0.938, 20.201], [4.894, 9.898, 19.022], [1.012, 1.155, 24.487], [8.698, 1.15, 24.529], [8.204, 3.351, 19.662], [9.026, 6.403, 22.718], [3.454, 4.655, 24.525], [2.166, 8.865, 15.367], [2.183, 6.594, 11.931], [2.823, 3.015, 18.786], [4.342, 0.95, 16.894], [3.392, 6.397, 13.749], [8.335, 8.68, 15.077], [9.476, 4.696, 9.707], [0.65, 0.242, 11.374], [7.882, 6.412, 12.378], [4.348, 9.566, 15.551], [0.251, 6.406, 18.762], [6.178, 2.752, 16.533], [7.001, 5.041, 16.289], [8.593, 3.685, 14.861], [2.015, 9.104, 18.525], [6.741, 10.327, 14.945], [9.94, 10.123, 18.884], [1.181, 8.068, 12.991], [1.619, 7.562, 17.011], [1.379, 4.728, 12.496], [9.041, 8.017, 18.501], [7.299, 7.882, 17.119], [8.11, 3.622, 10.033]]}, "structure_after_r2SCAN": {"cell_angstrom": [10.5, 10.5, 30.0], "elements": "Si Si Si O O Si O Si O O O O O Si O Si O Si O O O Si O O Si O O O O O Si Si Si O Si Si O Si O O O O Si O Si O O O O O Si Si O O O Si Si O O O Si O O Si O O O O O O O O Hf O O O Hf O O O O O O O O O O O Hf Hf O O O O Hf O Hf Hf Hf Hf Hf O O O O Hf O Hf O Hf Hf O O O O Hf O O Hf O Hf Hf Hf O O Hf Hf O Hf Hf O O O O Hf O O O O O O O O O Ce O O O Dy Ce O Dy Dy O Ce O O O O O O Dy O Ce O O", "tags": "1000001001111010101000100000111111001100000110100011111111101111011010001222122122122221111112211121212112121222112111222112211122122121112212211111111111111111111111", "positions_angstrom": [[5.977, 9.62, 12.189], [4.351, 6.326, 9.053], [2.448, 8.462, 8.205], [2.838, 4.144, 6.364], [7.627, 9.33, 5.507], [5.653, 1.527, 7.954], [5.124, 0.821, 9.254], [7.677, 0.293, 6.201], [6.146, 0.677, 6.635], [8.582, 6.828, 14.659], [5.435, 7.767, 15.118], [3.814, 6.415, 10.571], [4.789, 8.966, 13.156], [7.079, 5.138, 6.307], [9.96, 8.584, 16.778], [1.261, 4.443, 6.614], [2.998, 2.848, 9.458], [0.442, 7.311, 6.555], [5.403, 9.299, 10.682], [1.574, 8.473, 6.821], [0.241, 3.421, 5.813], [9.214, 2.897, 6.13], [10.42, 2.865, 13.16], [8.537, 1.519, 5.47], [8.112, 7.9, 6.137], [5.745, 7.101, 8.895], [7.882, 7.853, 7.758], [10.353, 6.924, 8.006], [0.605, 3.345, 10.595], [10.016, 9.332, 9.466], [0.061, 7.793, 9.46], [10.465, 0.365, 9.906], [4.974, 7.34, 13.585], [0.868, 1.348, 8.923], [7.291, 6.694, 8.747], [4.309, 4.074, 7.043], [5.714, 2.557, 14.564], [8.459, 5.528, 15.63], [3.362, 9.729, 8.552], [4.557, 2.524, 7.355], [8.149, 4.062, 5.745], [8.451, 0.153, 7.619], [8.473, 1.536, 8.487], [10.374, 6.785, 10.702], [4.253, 10.181, 9.882], [7.405, 5.312, 7.899], [1.644, 8.165, 9.588], [3.285, 7.091, 8.119], [7.002, 2.208, 8.557], [9.685, 7.836, 5.702], [6.621, 1.41, 13.806], [8.931, 3.488, 13.373], [7.964, 6.57, 10.154], [5.92, 0.723, 12.505], [7.96, 2.18, 13.324], [1.133, 9.417, 14.082], [2.119, 0.706, 11.999], [9.043, 1.132, 9.937], [2.309, 2.28, 12.258], [4.376, 4.826, 8.478], [1.12, 3.36, 12.192], [7.403, 8.986, 12.656], [8.822, 4.754, 12.378], [1.494, 2.905, 9.216], [0.984, 4.418, 8.234], [3.233, 0.069, 11.053], [2.181, 10.55, 13.475], [9.368, 2.627, 7.727], [6.102, 6.53, 12.835], [7.318, 6.586, 5.572], [1.026, 5.926, 5.977], [5.529, 4.662, 6.117], [0.934, 10.21, 20.32], [3.704, 6.824, 22.764], [6.191, 1.578, 24.523], [3.704, 10.323, 22.766], [6.409, 3.171, 20.491], [6.233, 6.824, 22.566], [0.986, 6.82, 22.587], [5.373, 5.05, 20.76], [6.19, 5.075, 24.52], [3.392, 1.57, 24.584], [5.003, 1.635, 20.925], [8.631, 8.572, 24.586], [0.946, 5.07, 24.543], [6.191, 8.58, 24.516], [8.96, 3.317, 22.772], [7.427, 8.831, 20.194], [6.177, 10.353, 20.523], [3.715, 8.582, 19.244], [5.035, 8.564, 20.978], [0.018, 3.298, 18.804], [9.391, 5.518, 16.957], [6.233, 10.331, 22.562], [2.243, 6.821, 24.167], [2.375, 8.564, 20.803], [1.306, 6.805, 20.524], [9.469, 5.112, 18.927], [10.078, 1.569, 23.066], [9.027, 1.878, 19.011], [7.484, 10.322, 24.151], [7.777, 2.182, 17.465], [0.988, 10.322, 22.586], [7.985, 6.388, 19.437], [5.296, 3.142, 18.814], [2.242, 3.32, 24.166], [10.388, 5.087, 20.853], [10.075, 5.069, 23.069], [2.692, 6.754, 18.858], [7.484, 6.822, 24.153], [2.242, 10.321, 24.167], [8.96, 10.32, 22.77], [5.228, 7.008, 18.99], [10.34, 1.66, 20.919], [6.235, 3.32, 22.564], [1.311, 3.237, 20.393], [2.263, 1.33, 20.125], [4.57, 5.186, 17.223], [7.483, 3.318, 24.152], [3.391, 8.571, 24.583], [4.822, 5.074, 23.047], [3.901, 5.071, 19.121], [6.486, 7.026, 20.509], [0.988, 3.315, 22.584], [3.706, 3.322, 22.768], [5.66, 6.945, 16.902], [3.841, 1.664, 18.79], [2.45, 5.037, 20.717], [4.821, 8.575, 23.045], [4.823, 1.573, 23.046], [10.147, 9.886, 14.416], [0.947, 8.572, 24.544], [8.63, 5.068, 24.584], [10.31, 8.527, 20.897], [10.076, 8.571, 23.069], [4.021, 8.398, 17.152], [7.478, 1.345, 20.236], [4.812, 10.319, 19.072], [0.947, 1.573, 24.544], [8.633, 1.568, 24.585], [8.105, 3.76, 19.706], [8.961, 6.821, 22.774], [3.39, 5.073, 24.582], [2.105, 9.061, 15.377], [2.161, 6.751, 11.881], [2.746, 3.425, 18.828], [4.237, 1.314, 16.892], [3.506, 6.727, 13.591], [8.305, 9.064, 15.076], [9.293, 4.651, 9.844], [0.67, 0.333, 11.356], [8.124, 6.841, 12.363], [4.238, 9.86, 15.477], [0.164, 6.823, 18.83], [6.074, 3.145, 16.521], [6.92, 5.402, 16.229], [8.684, 4.096, 14.883], [1.924, 9.496, 18.563], [6.71, 10.711, 14.937], [9.856, 10.538, 18.95], [1.064, 8.174, 13.049], [1.533, 7.916, 17.096], [1.542, 4.844, 12.539], [8.961, 8.432, 18.546], [7.248, 8.227, 17.144], [7.988, 3.545, 10.291]]}, "notes_on_the_results": {"known_limit": "Where our DFT code holds a lanthanide's 4f shell in the core, it uses pslibrary's PAW files with an added f projector. That projector was set by agreement with VASP, so a repeat in VASP isn't wholly independent. "}, "run_times": ["melt and quench of 2 cells with the learned potential PET-MAD, 64 runs (166 atoms): 2,069 to 6,482 s each on 4 vCPUs (AMD EPYC, Intel Xeon).", "r²SCAN relaxation in our DFT code, 128 runs (166 atoms): 449 to 12,205 s each on 16 vCPUs (AMD EPYC, Intel Xeon).", "HSE06 single point in our DFT code, 3 runs (166 atoms): 586 to 864 s each on 16 vCPUs (AMD EPYC, Intel Xeon)."]}